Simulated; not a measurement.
{"property": "adsorption energy", "adsorbate": "NF3", "adsorbate_name": "nitrogen trifluoride", "adsorbate_formula": "F3N", "surface": "TiN(111), with a full layer of NH in the places of the next N", "series": ["Adsorption of fluorinating gases on TiN(111), with a full layer of NH in the places of the next N, changing the gas", "Adsorption of the compounds MF3 on TiN(111), with a full layer of NH in the places of the next N, changing the central atom M", "Adsorption of NF3 on NHx-ended nitrides, changing the nitride", "Adsorption of NF3 on TiN(111), changing how the surface is ended"], "definition": "The energy of the slab with one adsorbate, less those of the relaxed clean slab and the free adsorbate, so that a negative one means binding. It has no zero-point, thermal or spin–orbit term.", "method": "Plane-wave PAW DFT, with a dipole correction and Gaussian smearing of 0.2 eV, extrapolated to none. r²SCAN+rVV10 relaxed the slabs at a cutoff of 570 eV with a shifted 2×2 mesh, and their energies are single points with a shifted 3×3 mesh. rev-vdW-DF2 and vdW-DF2 each relaxed the lowest structure and its references again, with no search of its own (so a looser form may be lower in it) and with the slab scaled to its own lattice, at 510 eV (570 for vdW-DF2). The free adsorbate is in a box, at Γ with 0.01 eV of smearing. The DFT code's cutoffs are the middle of a smooth edge, and its single points have its search for lower electronic states. The slab's runs have no spin.", "slab": "The slab was cut from the bulk crystal, with 7 atomic layers, of which 4 are Ti. The lowest 3 are held at the bulk's places. A held layer of O covers its back. Its cell has 48 Ti, 48 N, 12 H and 12 O, and one adsorbate on one side, which is 1.08 per nm².", "search": "The learned potential PET-MAD with D3 and another learned potential proposed poses from 208 starts and 48 further moves. DFT took a few steps in 12 trials, and went on to relax 5. The search was for the whole molecule, and didn't look for its reactions, whose products may lie much lower. Starts were put in contact, so a barrier may lie between the gas and a structure here.", "known_errors": "This sort of face wasn't checked against measurements. On others r²SCAN+rVV10 mostly bound small adsorbates too strongly, with mean errors of 23% for atoms, radicals and CO on bare metals, 31% for other molecules there and 41% on bare conducting compounds. Against the RPA on its own structures, on Cu, Ru, Mo and TiN, r²SCAN+rVV10 bound molecules more strongly by 0.42 eV on average (44%, in 38 cases), and atoms and radicals by 0.45 eV (12%, in 17). rev-vdW-DF2 did so by 21% and 13%. In 70 random cases, two searches that were at least as thorough as this one differed by over 0.05 eV in five (by up to 1.2 eV, or about 50%), and in a sixth only one of them found a minimum with the molecule whole. So a lower structure is missed in a few per cent or more. In 25 cases, 1.3 to 2 times the area moved the energy by 0.02 eV on average (1%), and 0.19 at most. On ten metallic faces two more held layers moved CO's and O's energies by 0.06 eV on average (2%), and by 0.13 at most.", "notes": ["The full, ordered layer is an idealised ending."], "adsorption_energy_eV": {"r²SCAN+rVV10": -0.2, "rev-vdW-DF2": -0.15, "vdW-DF2": null}, "why_null": {"vdW-DF2": "It didn't keep this form in that functional. It is split into F2HN (with H from the slab, with no bond to the surface) and HF (with H from the slab, with no bond to the surface). Within the adsorbate 1 F–N bond opened. Within the slab 2 N–H bonds opened."}, "agreement": "The 2 functionals agree on the sign. They span 0.05 eV, or 25% of r²SCAN+rVV10's value.", "lower_product_from_another_start": {"about": "So in r²SCAN+rVV10 the whole adsorbate is at best metastable. The barrier to this wasn't calculated and may be high, and other products may lie lower.", "binding": "It is split into F2HN (with H from the slab, with no bond to the surface) and F (bonded to the surface's Ti). Within the adsorbate 1 F–N bond opened. Within the slab 3 Ti–N and 1 N–H bonds opened.", "energy_from_the_same_zero_eV": {"r²SCAN+rVV10": -2.99, "rev-vdW-DF2": -2.59, "vdW-DF2": -3.83}}, "in_r²SCAN+rVV10": {"geometry": {"about": "A bond here is a distance within 0.4 Å of the sum of two covalent radii, or 0.3 Å with H.", "binding": "No atom of it is within bonding distance of the surface, and it has no ordinary hydrogen bond.", "pair_that_comes_nearest_to_a_bond_ang": {"adsorbate F to surface H": 2.58}, "height_of_its_lowest_F_over_the_outermost_N_ang": 3.07, "its_most_changed_bonds_free_and_adsorbed_ang": {"F–N": [[1.381, 1.383], [1.381, 1.383], [1.381, 1.383]]}, "largest_move_in_the_slab_but_for_H_ang": {"N": 0.0}, "shortest_distance_to_its_periodic_images_ang": 8.55}, "parts_of_the_energy_eV": {"straining_the_slab": 0.0, "straining_the_adsorbate": 0.0, "joining_the_two_in_those_shapes": -0.2}, "rVV10's_term_within_the_whole_eV": -0.15, "bader_charges_e": {"net_on_the_adsorbate's_atoms": -0.02}, "dipole_of_the_free_adsorbate_debye": 0.22, "work_function_clean_and_covered_eV": [2.49, 2.39], "vibrations": {"about": "Harmonic and unscaled. The slab is fixed. Modes against the surface are rough, and those under 100 cm⁻¹ aren't listed.", "free_per_cm": [1048, 856, 853, 647, 484, 484], "adsorbed_per_cm": [1033, 835, 834, 641, 481, 481], "change_of_zero_point_energy_on_adsorption_eV": 0.01}, "structure": {"about": "In Å, from the slab's nearest atom, with z along the outward normal.", "cell_ang": [[10.347, 0.0, 0.0], [-5.174, 8.961, 0.0], [0.0, 0.0, 27.0]], "adsorbate": ["N -0.87 -1.50 2.68", "F 0.37 -1.51 2.07", "F -1.49 -2.57 2.07", "F -1.48 -0.43 2.06"], "nearest_atoms_of_the_slab": ["H 0.00 0.00 0.00", "H -2.61 -1.51 0.00", "H 0.00 -3.02 0.00", "H -2.60 1.48 0.01", "H 2.58 -1.51 0.01", "H -2.60 -4.50 0.01", "N 0.00 -2.99 -1.01", "N -2.59 -1.50 -1.01", "N 0.00 0.00 -1.01", "N -2.59 -4.48 -1.01", "N -2.59 1.49 -1.01", "N 2.58 -1.50 -1.01"]}}, "as_the_other_functionals_relaxed_it": {"rev-vdW-DF2": {"lattice_longer_by_percent": 0.1, "distance_from_its_F_to_H_ang": 2.71}}, "orbital_levels_from_the_vacuum_eV": {"about": "An empty level within 1.2 eV of the vacuum is left out.", "r²SCAN+rVV10": {"free_adsorbate": {"highest_filled": -9.03}}}, "runs_below": "They are those on the slab with its adsorbate, and any that ran out of memory. The references' had like inputs, and are left out with their warnings. The first steps were stopped after six on purpose, which the DFT code can call a failure.", "run_times": ["relaxations with a learned potential, and not DFT (124 atoms): 21 s on one shared H100.", "search for poses with the learned potential PET-MAD-S 1.6.0 and D3 (124 atoms): 1,496 s on 16 vCPUs (AMD EPYC).", "r²SCAN+rVV10 first steps from several poses in the DFT code, 4 runs (124 atoms): 427 to 1,547 s each on 8 vCPUs (AMD EPYC, Intel Xeon).", "r²SCAN+rVV10 relaxation, 3 runs (124 atoms): 104 to 319 s each on 8 vCPUs (AMD EPYC, Intel Xeon).", "r²SCAN+rVV10 forces at displaced structures, for vibrations, in the DFT code (124 atoms): 1,677 s on 8 vCPUs (AMD EPYC).", "r²SCAN+rVV10 single point, 5 runs (124 atoms): 331 to 690 s each on 8 vCPUs (AMD EPYC, Intel Xeon).", "rev-vdW-DF2 relaxation, 2 runs (124 atoms): 261 to 293 s each on 8 vCPUs (AMD EPYC, Intel Xeon).", "rev-vdW-DF2 single point, 2 runs (124 atoms): 119 to 143 s each on 8 vCPUs (AMD EPYC).", "vdW-DF2 relaxation, 2 runs (124 atoms): 353 to 1,821 s each on 8 vCPUs (AMD EPYC).", "vdW-DF2 single point, 2 runs (124 atoms): 127 to 165 s each on 8 vCPUs (AMD EPYC)."]}